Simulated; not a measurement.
{"formula": "HgTe", "space_group": "F-43m", "property": "Raman spectrum", "method": {"name": "harmonic modes at Γ, from force constants by displacements in r²SCAN+rVV10", "program": "The DFT code, with our own scripts for the modes and their symmetries", "known_error": "In our tests on 8 metals, half of 23 measured Raman lines were met within 2.1%, but three were 13 to 15% off."}, "notes": ["The lines' areas aren't calculated.", "The k-points can move a metal's low modes far: in our tests a denser mesh raised one by half in one metal, and made a large imaginary one real in another.", "The values leave out spin–orbit coupling."], "caution": "Some of these results are doubtful; see the notes after them.", "values": {"lines_allowed_by_symmetry": 1, "strongest_line_cm-1": 106, "strongest_line_percent_of_area": null, "strongest_line_efficiency_1e-9_per_cm_per_sr": null, "total_efficiency_1e-9_per_cm_per_sr": null, "lines": [{"frequency_cm-1": 106, "symmetry": "T2", "kinetic_energy_and_motion": "Te 61%, Hg 39%"}], "optical_modes_by_where_symmetry_allows_them": {"Raman and infrared": "T2"}}, "structure": {"cell": {"a": 6.526}, "sites": [["Hg", "4a", 0, 0, 0], ["Te", "4c", 0.25, 0.25, 0.25]], "relaxed_in": "r²SCAN+rVV10", "starting_structure": "a measured one from the Crystallography Open Database"}, "measured": ["The measured highest Raman-active phonon that isn't an LO mode is 116 cm⁻¹, the TO mode, at 1.6 K, by Raman spectroscopy (quoted by Cardona et al., arXiv:0908.2634, 2009).", "A measured frequency includes anharmonicity, which a harmonic one leaves out, and a mode that the measurement doesn't see can lie higher."], "ground_state": {"method": "r²SCAN+rVV10", "program": "dft", "energy_above_hull_meV_per_atom": 0, "magnetic_order": "none"}, "notes_on_the_results": {"notes": ["This crystal's measured lines, matched by symmetry and order, are as quoted by Cardona et al. (arXiv:0908.2634).", "In r²SCAN+rVV10 the crystal has no gap, so any laser would be in resonance.", "A separate calculation of its harmonic spectrum, by frozen waves, found no imaginary mode at its own wavevectors.", "The remaining notes are on the crystal's structure and ground state.", "The ground state's bands, in r²SCAN+rVV10, touch or overlap only slightly, and that functional can close a real gap."]}, "run_times": {"this_property": ["r²SCAN+rVV10 finite-difference Γ-point phonons with their ground state (2 atoms, 14×14×14 k-mesh): 40 s on 16 vCPUs (Intel Xeon)."]}}